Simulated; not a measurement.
{"formula": "Er2Ni2Ga", "space_group": "Immm", "property": "optical response and colour of a metal", "method": {"name": "r²SCAN", "program": "our DFT code", "known_error": "In our tests on 21 metals, its reflectance near 633 nm missed the measured one by 4 percentage points in the median, but by 19 to 28 in copper, TiN and AuAl₂, and in an earlier test by 38 in VN."}, "notes": ["The spectrum is that of independent particles, without local fields or spin–orbit coupling. The free electrons' damping isn't calculated, but taken as 0.1 eV. The transitions between bands are smeared by 0.1 eV, and their lifetimes, which would smooth peaks and dips, are left out.", "A reflectance is a flat surface's at normal incidence, and the colour is that of its mirror reflection in daylight. They and ε are means over polarisations. The film is free-standing and has that mean ε, and the sunlight is AM1.5G. The sphere is far smaller than the wavelength, and a value for a range is a mean over photon energy.", "The 4f electrons of Er are held in the core, so every transition from or to them is missing.", "The lowest plasmon is taken as the first energy at which ε₁ rises through zero with an ε₂ under 2, or under 5 if that zero is sharp. The strongest peak of energy loss can lie far higher. Over 8 eV ε₁ often grazes zero, so the plasmon can be many eV wide, and another zero could have counted. Its energy hasn't been tested against measurement.", "The remaining notes are on the crystal's structure and ground state.", "Er is calculated as trivalent, with its 4f electrons held in the core, so their moment and levels are left out. Its PAW file is pslibrary's, regenerated with an added f projector that was set by agreement with VASP."], "caution": "The crystal's structure or ground state is in some doubt; see the notes after the results.", "values": {"unscreened_plasma_energy_of_free_electrons_eV": 4.12, "least_unscreened_plasma_energy_over_polarisations_eV": 2.72, "polarisation_of_plasmon_and_onset": "along a", "lowest_plasmon_eV": 14.45, "interband_onset_eV": null, "reflectance_percent": {"450 nm": 52, "550 nm": 53, "633 nm": 55, "650 nm": 56}, "permittivity_at_633_nm": {"ε1": -1.5, "ε2": 18}, "interband_ε2": {"0.5 eV": 58, "0.75 eV": 40, "1 eV": 29, "1.25 eV": 29, "1.5 eV": 21, "2 eV": 17, "3 eV": 13, "5 eV": 7.0}, "plasmonic_quality_−ε1/ε2_at_633_nm": 0.08, "colour_CIELAB": {"L*": 78, "a*": -1, "b*": 1, "C*": 2}, "sunlight_absorbed_by_an_opaque_piece_percent": 40, "daylight_through_a_10_nm_film_percent": 25, "width_of_hyperbolic_range_eV": 0.0, "absorption_of_a_small_sphere_in_water_um2_per_um3": {"400 to 700 nm": 18, "700 to 1350 nm": 5.5}, "mean_interband_ε2_from_800_to_2500_nm": 34}, "structure": {"cell": {"a": 4.144, "b": 5.274, "c": 8.083}, "sites": [["Er", "4i", 0, 0, 0.2984], ["Ni", "4g", 0, 0.2673, 0], ["Ga", "2b", 0, 0.5, 0.5]], "relaxed_in": "r²SCAN", "starting_structure": "a calculated one from the Open Quantum Materials Database"}, "ground_state": {"method": "r²SCAN", "program": "our DFT code", "energy_above_hull_meV_per_atom": 0, "magnetic_order_without_4f_moments": "none"}, "notes_on_the_results": {"notes": ["The free electrons' plasma energy is 4.12 eV (5.2 along a, 2.7 along b and 4.0 along c). The plasmon is given for light polarised along a, where the crystal conducts best. That polarisation's ε₁ first rises through zero at 3.28 eV, but with an ε₂ of 6.6 that is too damped to count as a plasmon. The lowest zero that is sharp, or has little loss, is the plasmon at 14.45 eV.", "For light polarised along a, the ε₂ of the transitions between bands is already over 1 at 0.3 eV, the lowest energy that is looked at, so no onset is given. A clear window, in which it stays under 1 just above the plasmon, is looked for only where the plasmon lies under 5 eV.", "At 633 nm, by axis, ε is −4.6 + 12i along a, 2.9 + 26i along b and −2.6 + 16i along c. Depending on the polarisation, it reflects 55% along a, 56% along b and 53% along c, a contrast of 3 points.", "The absorption of a small sphere of it in water has no strong, clear peak between 0.5 and 5 eV, but rises to 75 μm² per μm³ by 5 eV. The sphere's plasmon needs ε₁ near −3.5 and a small ε₂.", "From 3.28 eV to 4.51 eV, ε₁ is negative for one polarisation and positive for another, and that is the widest of several such stretches. But to count as hyperbolic it has to be larger in size than ε₂ in both, and no such range is 0.05 eV wide. Within that stretch it comes nearest at 4.20 eV, where ε is 2.1 + 8.6i along a, −3.0 + 5.7i along b and 0.26 + 8.7i along c.", "The remaining notes are on the crystal's structure and ground state.", "Learned potentials relaxed some other structures of this formula and put them higher, and DFT didn't calculate them, so one may still be lower."]}, "run_times": {"this_property": ["Our DFT code, r²SCAN single point with independent-particle optics (5 atoms, 768 k-points, 47 empty bands): 12 min on 4 vCPUs (AMD EPYC)."]}}